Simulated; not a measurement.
{"formula": "Ba3Rh2Sn4", "space_group": "C2/m", "property": "orbital make-up of the electronic states", "method": {"name": "r²SCAN, with Löwdin's projections of the states", "program": "our DFT code", "known_error": "In our tests on 61 crystals, our DFT code and VASP agreed within 0.05 eV on a centre and 1 point on a share nine times in ten, but another choice of orbitals often changes a share by 10 to 60% of itself, and typically moves a centre by 0.1 eV, or by 0.3 for an early metal's d and 0.7 for a metal's p."}, "notes": ["Our DFT code projects the states on free atoms' orbitals, made orthogonal by Löwdin's method, and our own script averages over energy, so counts and shares are approximate.", "A shell's centre is the mean energy of the middle 80% of its filled states, over all its element's atoms, and its marks are the means around their 10% and 90% points. Its count includes its share of the bonds, so a formally empty shell has one too.", "Energies are from the Fermi level, and states are counted down to −12 eV, or −17 for Ba 5p, Sn 5s and Sn 5p. A shell may have gaps between its marks, so its centre is a mean and needn't be a level. Weight in a distant band can pull a mark far out, and the centre too.", "Densities of states are of both spins, and are converged to about 5%, except beside narrow peaks and in dips. Those at the Fermi level are averaged over about 0.1 eV, so beside a steep edge they take in its tail.", "The rest of the states lies in shells that aren't named, such as most elements' outer s, or in no orbital, as between the atoms. Most metals' empty p shells aren't projected on, so their neighbours' counts and shares take in part of that weight.", "The empty d shell of Ba is projected on for the shares, and not for the counts.", "The d shell of Ba is wide enough to take in part of the neighbours' states, so its weight at the Fermi level can be too high.", "These states are calculated without spin–orbit coupling, which would split Ba 5p and Sn 5p."], "values": {"filled_shells": {"Ba 5p": {"electrons_per_atom": 6.0, "centre_eV": -13.93, "lower_mark_eV": -14.3, "upper_mark_eV": -13.6}, "Rh 4d": {"electrons_per_atom": 8.6, "centre_eV": -2.26, "lower_mark_eV": -3.6, "upper_mark_eV": -1.0}, "Sn 5s": {"electrons_per_atom": 1.6, "centre_eV": -7.3, "lower_mark_eV": -8.5, "upper_mark_eV": -4.0}, "Sn 5p": {"electrons_per_atom": 3.2, "centre_eV": -2.14, "lower_mark_eV": -4.9, "upper_mark_eV": -0.5}}, "states_at_the_fermi_level_per_eV_per_atom": 0.54, "mean_states_per_eV_per_atom_in_ranges_from_the_fermi_level": {"−1.5 to 0 eV": 0.67, "−0.3 to 0 eV": 0.52, "0 to 0.3 eV": 0.5, "0 to 1.5 eV": 0.57}, "shares_at_the_fermi_level_percent": {"Sn 5p": 35, "Ba 5d": 33, "Rh 4d": 23, "Sn 5s": 4, "the rest": 6}, "states_at_the_fermi_level_per_eV_per_atom_of_its_element": {"Ba 5d": 0.54, "Rh 4d": 0.55, "Sn 5s": 0.044, "Sn 5p": 0.42}}, "structure": {"cell": {"a": 12.7, "b": 4.775, "c": 9.138, "beta": 101.91}, "sites": [["Ba", "2a", 0, 0, 0], ["Ba", "4i", 0.4005, 0, 0.3087], ["Rh", "4i", 0.2863, 0, 0.6236], ["Sn", "4i", 0.1292, 0, 0.3902], ["Sn", "4i", 0.2834, 0, 0.9141]], "relaxed_in": "r²SCAN", "starting_structure": "a calculated one from the Alexandria database"}, "ground_state": {"method": "r²SCAN", "program": "our DFT code", "energy_above_hull_meV_per_atom": 59, "magnetic_order": "none"}, "notes_on_the_results": {"notes": ["Within 1.5 eV of the Fermi level the density of states, per eV and atom and averaged over about 0.1 eV, is highest (0.93) at −1.35 eV. Within 1.5 eV of the Fermi level it is lowest (0.46) at +0.25 eV."]}, "run_times": {"this_property": ["Our DFT code, r²SCAN single point with density of states, 2 runs (9 atoms, 256 k-points, 1,800-point k-mesh for the density of states): 53 to 63 s each on 16 vCPUs (AMD EPYC).", "Of these, the runs added for the analysis of the shells (methods run: r²SCAN) used 17 vCPU-minutes.", "Of these, the runs added for the analysis of the Fermi level (methods run: r²SCAN) used 14 vCPU-minutes.", "A calculation may also rest on runs that weren't added for it."]}}